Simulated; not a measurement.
{"formula": "Ga3AlAs4", "space_group": "P-43m", "property": "a dopant's or impurity's charge states, levels and formation energy", "of": {"defect": "Hf on Ga's site"}, "series": ["Guests on Ga's site in Ga3AlAs4 (P-43m)", "Hf on Ga's site in different crystals"], "results": {"r²SCAN": {"method": {"name": "r²SCAN supercell at one k-point, searched from several starting structures in PBEsol, corrected for its size, and set against HSE06's band edges, with the energies of the states that are stable or nearly so from a larger supercell of 96 atoms at four k-points", "program": "VASP 6.6.1 for the supercells and the alignment of the band edges, and our DFT code for the host's permittivities, gap in HSE06 and competing phases, with our own scripts for the search, the relaxations and the size correction", "known_error": "As it's run here, against 33 measured levels of 4d and 5d metals on a site (21 in Si or Ge), this method was 0.18 eV off on average, or 14% of the gap (35% at worst), and mostly too high, where guessing mid-gap is 26% off. Any that it didn't find in the gap (5) count as at its edge. That passed our mark. As it's run here, 16 levels of single donors were 0.12 eV from measured ones on average, or 39% of their mean depth. It gave no value for 4 more, which may be the harder ones. The tests of the method as it's run here weren't blind: the calculation, and our rules for which values count, were refined after results on those cases had been seen, though nothing was fitted to them. With earlier builds and no larger supercell, a blind test missed our pass mark on 20 donors, whose depths were 0.15 eV from measured ones on average (75% of the mean depth). Formation energies were checked only for 8 interstitial 3d metals in Si, and were 0.43 eV (16%) from measured ones on average, and mostly too low.", "formation_energies": "They are VASP's, all raised by 0.01 eV, which is our DFT code's difference from it on single points at a charge of +1, each with its own elements. That is because VASP's PAW files here are lighter."}, "values": {"host_band_gap_in_HSE06_eV": 1.67, "stable_charges": [1, 0], "transition_levels": [{"charges": "+1/0", "above_valence_band_eV": 1.33, "below_conduction_band_eV": 0.34}], "formation_energy_with_fermi_level_at_valence_band_top_eV": {"+1": 1.16, "0": 2.49, "-1": 4.43}, "formation_energy_with_fermi_level_in_mid_gap_eV": 2.0, "growth_for_these_energies": {"favours_the_defect": "most", "chemical_potentials_from_elements_at_0_K_eV": {"Hf": -1.46, "Ga": -0.06}, "in_equilibrium_with": ["solid GaAs from the Materials Project", "solid HfAs from the Materials Project"]}, "unpaired_electrons": {"+1": 0, "0": 1}, "capture_of_a_carrier": {"check_of_the_relaxation_energy": {"method": "r²SCAN in VASP, on its own structures, corrected for each cell's size", "in_the_first_supercell_at_one_k_point_eV": 0.06, "in_96_atoms_with_four_k_points_eV": 0.08}, "charge_before": 0, "captures": "hole", "zero_phonon_line_eV": 1.33, "relaxation_energy_eV": 0.06, "mean_phonon_energy_meV": null, "huang_rhys_factor": null, "classical_barrier_to_nonradiative_capture_eV": null, "emission_peak_if_radiative_eV": 1.27, "emission_width_at_300_K_eV": 0.13}}, "bader_charges": {"method": "Bader's partition of r²SCAN's density in our DFT code, on VASP's structures and spins, in units of e. They are usually much smaller than formal charges.", "by_the_cell's_charge": {"+1": {"guest": 1.85, "atom_that_it_replaces": 0.77, "nearest_neighbours": [{"element": "As", "count": 4, "mean_charge": -1.3, "in_the_perfect_crystal": -1.1}]}, "0": {"guest": 1.66, "atom_that_it_replaces": 0.77, "nearest_neighbours": [{"element": "As", "count": 4, "mean_charge": -1.31, "in_the_perfect_crystal": -1.1}]}}}, "second_code": {"method": "Our DFT code repeated the stable states in r²SCAN as single points on VASP's structures and spins, with its own PAW files and its own energies of the elements. It then searched each for a lower electronic state, with the spin free and the atoms held. The structures, the band edges, any change in a larger supercell and any hydrogen-like estimate are taken from the first calculation, so those aren't checked.", "levels_above_valence_band": {"(+1/0)": {"VASP_eV": 1.33, "dft_eV": 1.33, "difference_as_percent_of_the_gap": -0.2}}, "formation_energy_from_the_elements_in_mid_gap": {"VASP_eV": 0.59, "dft_eV": 0.6, "difference_as_percent": 1.7}, "search_by_charge": {"+1": "It found no state more than 0.05 eV lower.", "0": "It found no state more than 0.05 eV lower."}}, "g0w0": {"method": "Our DFT code ran G₀W₀ from r²SCAN, without spin–orbit coupling, on the host's own cell, with a k-mesh of 3×3×3, and on the defect's closed shells, with the supercell's 48 sites and one k-point. A closed shell's quasiparticle gives the level with the atoms held, and our own code corrects that for the cell's size, taking its charge as a point. VASP's energy of the relaxation that follows is added where an electron leaves, and subtracted where one arrives. A level that takes several electrons at once is the mean of its steps. These levels weren't converged in the cell's size or checked against measurements, and a d or f level can depend strongly on the functional from which G₀W₀ starts.", "host's_gap_eV": 1.77, "levels": {"(+1/0)": {"r²SCAN's_level_as_percent_of_HSE06's_gap": 80, "G₀W₀'s_level_above_its_valence_band_eV": 1.53, "as_percent_of_its_gap": 86, "steps": [{"from_charge": 1, "to_charge": 0, "G₀W₀'s_level_with_the_atoms_held_eV": 1.62, "r²SCAN's_relaxation_energy_eV": 0.07, "change_in_a_larger_supercell_eV": -0.02}]}}}}, "HSE06": {"method": {"name": "HSE06 supercell at one k-point, with the atoms relaxed from where r²SCAN left them after a search in PBEsol, and corrected for its size, with r²SCAN's changes of energy in a larger supercell of 96 atoms at four k-points", "program": "Our DFT code, after the semilocal runs in VASP 6.6.1, with our own scripts for the search, the relaxations and the size correction", "known_error": "As it's run here, against 33 measured levels of 4d and 5d metals on a site (21 in Si or Ge), this method was 0.12 eV off on average, or 10% of the gap (32% at worst), and mostly too high, where guessing mid-gap is 26% off. Any that it didn't find in the gap (6) count as at its edge. That passed our mark. As it's run here, 19 levels of single donors were 0.10 eV from measured ones on average, or 32% of their mean depth. It gave no value for 1 more, which may be the harder ones. The tests of the method as it's run here weren't blind: the calculation, and our rules for which values count, were refined after results on those cases had been seen, though nothing was fitted to them. With an earlier build of VASP, no larger supercell and the atoms held, a blind test missed our pass mark on 20 donors, whose depths were 0.13 eV from measured ones on average (59% of the mean depth)."}, "values": {"host_band_gap_eV": 1.67, "stable_charges": [1, 0], "transition_levels": [{"charges": "+1/0", "above_valence_band_eV": 1.35, "below_conduction_band_eV": 0.32}], "capture_of_a_carrier": {"check_of_the_relaxation_energy": {"method": "r²SCAN in VASP, on its own structures, corrected for each cell's size", "in_the_first_supercell_at_one_k_point_eV": 0.06, "in_96_atoms_with_four_k_points_eV": 0.08}, "charge_before": 0, "captures": "hole", "zero_phonon_line_eV": 1.35, "relaxation_energy_eV": 0.09, "mean_phonon_energy_meV": null, "huang_rhys_factor": null, "classical_barrier_to_nonradiative_capture_eV": null, "emission_peak_if_radiative_eV": 1.26, "emission_width_at_300_K_eV": 0.16}}}, "DD-RSH-CAM": {"method": {"name": "DD-RSH-CAM supercell at one k-point, with the atoms relaxed from where r²SCAN left them after a search in PBEsol, and corrected for its size, with r²SCAN's changes of energy in a larger supercell of 96 atoms at four k-points", "program": "Our DFT code, after the semilocal runs in VASP 6.6.1, with our own scripts for the search, the relaxations and the size correction", "known_error": "As it's run here, against 31 measured levels of 4d and 5d metals on a site (21 in Si or Ge), this method was 0.17 eV off on average, or 13% of the gap (32% at worst), and mostly too high, where guessing mid-gap is 25% off. Any that it didn't find in the gap (6) count as at its edge. That passed our mark. It gave no value for 2 more. As it's run here, 20 levels of single donors were 0.15 eV from measured ones on average, or 50% of their mean depth, and mostly too deep. The tests of the method as it's run here weren't blind: the calculation, and our rules for which values count, were refined after results on those cases had been seen, though nothing was fitted to them. With an earlier build of VASP, no larger supercell and the atoms held, a blind test missed our pass mark on 17 donors, whose depths were 0.19 eV from measured ones on average (79% of the mean depth)."}, "values": {"host_band_gap_eV": 1.89, "stable_charges": [1, 0], "transition_levels": [{"charges": "+1/0", "above_valence_band_eV": 1.4, "below_conduction_band_eV": 0.49}], "capture_of_a_carrier": {"check_of_the_relaxation_energy": {"method": "r²SCAN in VASP, on its own structures, corrected for each cell's size", "in_the_first_supercell_at_one_k_point_eV": 0.06, "in_96_atoms_with_four_k_points_eV": 0.08}, "charge_before": 0, "captures": "hole", "zero_phonon_line_eV": 1.4, "relaxation_energy_eV": 0.08, "mean_phonon_energy_meV": null, "huang_rhys_factor": null, "classical_barrier_to_nonradiative_capture_eV": null, "emission_peak_if_radiative_eV": 1.31, "emission_width_at_300_K_eV": 0.16}}}}, "agreement": "The functionals r²SCAN, HSE06 and DD-RSH-CAM agree that this defect can turn positive (a donor level), and that it is stable at a charge of +1 and 0. A level counts here however deep it is, and needn't dope the crystal. The one level that can be compared is (+1/0): r²SCAN, HSE06 and DD-RSH-CAM put it 80%, 81% and 74% of the way up their gaps, and differ by 7% of the gap. These results aren't independent: the hybrids start from r²SCAN's structures and spins, or from each other's, and try no other charge, and r²SCAN takes HSE06's band edges.", "formation_energy_from_the_elements_in_mid_gap": {"about": "The guest comes from its element at 0 K, and any atom that it replaces returns to its own, so no compound limits their chemical potentials. The Fermi level is in the middle of HSE06's gap, and each method has its own lowest charge there. The elements have r²SCAN's structures and magnetic orders in each method, but for weak moments and moves worth under 0.05 eV, and any change that r²SCAN found in a larger supercell is added in each. Unless it's noted otherwise, the r²SCAN and rev-vdW-DF2 values are VASP's, shifted by our DFT code's difference from it on single points in r²SCAN. The HSE06 value comes from the same code and supercells as its levels, with no dispersion forces. The rev-vdW-DF2 value comes from single points in VASP on r²SCAN's structures and spins, at each charge within 0.5 eV of the lowest in r²SCAN. HSE06's and rev-vdW-DF2's formation energies haven't been checked against measurements. HSE06's value rests on elemental Hf, and a hybrid is poorly suited to a metal with partly filled d bands.", "r²SCAN": {"program": "VASP, shifted towards our DFT code", "charge": 1, "energy_eV": 0.6}, "HSE06": {"program": "our DFT code", "charge": 1, "energy_eV": 0.71, "by_charge_with_fermi_level_at_valence_band_top_eV": {"+1": -0.12, "0": 1.23}}, "rev-vdW-DF2": {"program": "VASP, shifted towards our DFT code", "charge": 1, "energy_eV": 0.86}, "agreement": {"on_the_sign": "they agree", "spread_eV": 0.26, "spread_as_percent_of_the_mean_size": 36}}, "explaining_quantities": {"about": "These are for the first supercell, and the charges that came out stable, except those whose energy is only an estimate. Each functional relaxes from the last one's structure, and stops once it's predicted to gain under 8 meV more (16 in r²SCAN, after its first step), so distances may be a few hundredths of an Å off its own minimum, or still the last one's. One k-point can split bonds that should be equal, by as much as 6% for a soft centre in a narrow gap, and so a splitting of that size doesn't show a real distortion. A guest's move off its site may be false too. Orbitals are Kohn–Sham ones at the supercell's one k-point, which misses the band edges, and count from that functional's own valence-band top with no correction for the cell's charge, so they aren't transition levels. The nearest atoms needn't all be bonded.", "host_band_edges_on_r²SCAN's_structure_with_the_mean_potentials_aligned": {"r²SCAN": {"valence_band_top_eV": 0.0, "conduction_band_bottom_eV": 1.28}, "HSE06": {"valence_band_top_eV": -0.18, "conduction_band_bottom_eV": 1.49}}, "host_static_permittivity_in_r²SCAN_principal_values": [12.6, 12.6, 12.6], "r²SCAN": {"moments_and_shares": "within VASP's atomic spheres", "nearest_atoms_of_the_replaced_atom_Å": {"As": [2.46, 2.46, 2.46, 2.46]}, "by_charge": {"+1": {"no_atom_moved_in_this_functional": true, "nearest_atoms_Å": {"As": [2.56, 2.56, 2.57, 2.57]}, "guest_off_its_site_Å": 0.03, "largest_move_of_a_host_atom_Å": 0.13, "the_cell's_moment_μB": 0, "highest_filled_orbital": {"eV": -0.73, "percent_on_the_guest": 3}, "lowest_empty_orbital": {"eV": 1.34, "percent_on_the_guest": 60}}, "0": {"no_atom_moved_in_this_functional": true, "nearest_atoms_Å": {"As": [2.57, 2.57, 2.57, 2.57]}, "guest_off_its_site_Å": 0.03, "largest_move_of_a_host_atom_Å": 0.13, "the_cell's_moment_μB": 1, "moment_on_the_guest_μB": 0.46, "highest_filled_orbital": {"eV": 1.26, "percent_on_the_guest": 61}, "lowest_empty_orbital": {"eV": 1.69, "percent_on_the_guest": 52}}}}, "HSE06": {"moments_and_shares": "Hirshfeld's and Voronoi's, in our DFT code", "nearest_atoms_of_the_replaced_atom_Å": {"As": [2.46, 2.46, 2.46, 2.46]}, "by_charge": {"+1": {"nearest_atoms_Å": {"As": [2.59, 2.59, 2.59, 2.6]}, "guest_off_its_site_Å": 0.02, "largest_move_of_a_host_atom_Å": 0.15, "the_cell's_moment_μB": 0, "highest_filled_orbital": {"eV": -0.76, "percent_on_the_guest": 2}, "lowest_empty_orbital": {"eV": 1.77, "percent_on_the_guest": 41}}, "0": {"nearest_atoms_Å": {"As": [2.6, 2.6, 2.6, 2.6]}, "guest_off_its_site_Å": 0.02, "largest_move_of_a_host_atom_Å": 0.16, "the_cell's_moment_μB": 1, "moment_on_the_guest_μB": 0.6, "highest_filled_orbital": {"eV": 1.23, "percent_on_the_guest": 50}, "lowest_empty_orbital": {"eV": 2.11, "percent_on_the_guest": 24}}}}, "DD-RSH-CAM": {"moments_and_shares": "Hirshfeld's and Voronoi's, in our DFT code", "nearest_atoms_of_the_replaced_atom_Å": {"As": [2.46, 2.46, 2.46, 2.46]}, "by_charge": {"+1": {"nearest_atoms_Å": {"As": [2.59, 2.59, 2.59, 2.59]}, "guest_off_its_site_Å": 0.02, "largest_move_of_a_host_atom_Å": 0.15, "the_cell's_moment_μB": 0, "highest_filled_orbital": {"eV": -0.75, "percent_on_the_guest": 2}, "lowest_empty_orbital": {"eV": 1.83, "percent_on_the_guest": 40}}, "0": {"nearest_atoms_Å": {"As": [2.6, 2.6, 2.6, 2.6]}, "guest_off_its_site_Å": 0.02, "largest_move_of_a_host_atom_Å": 0.16, "the_cell's_moment_μB": 1, "moment_on_the_guest_μB": 0.58, "highest_filled_orbital": {"eV": 1.25, "percent_on_the_guest": 49}, "lowest_empty_orbital": {"eV": 2.15, "percent_on_the_guest": 25}}}}}, "structure": {"host": {"relaxed_in": "r²SCAN", "relaxed_by": "our DFT code", "cell": {"a": 5.671}, "sites": [["Ga", "3c", 0, 0.5, 0.5], ["Al", "1a", 0, 0, 0], ["As", "4e", 0.2498, 0.2498, 0.2498]], "starting_structure": "an ordered model of a disordered alloy, made by putting other elements into a structure from the Materials Project or the Crystallography Open Database and relaxing it with the learned potential PET-OMat"}, "defect_in_r²SCAN": {"supercell_vectors_Å": [[-5.671, -5.671, 5.671], [-5.671, 5.671, 5.671], [-5.671, 0.0, -11.342]], "the_16_nearest_atoms_from_the_guest_by_charge_Å": {"+1": [["As", 1.5, 1.46, 1.48], ["As", -1.49, 1.46, -1.5], ["As", 1.47, -1.5, -1.47], ["As", -1.47, -1.51, 1.46], ["Al", 0.0, 2.84, 2.86], ["Al", 0.01, 2.84, -2.88], ["Ga", -2.88, 2.85, 0.01], ["Ga", -2.87, -0.01, 2.86], ["Al", 0.03, -2.88, 2.85], ["Ga", 2.89, 2.85, -0.03], ["Al", -0.02, -2.88, -2.87], ["Ga", 2.88, -0.05, 2.87], ["Ga", 2.88, -0.01, -2.87], ["Ga", -2.87, -0.06, -2.89], ["Ga", -2.87, -2.91, -0.04], ["Ga", 2.88, -2.9, 0.01]], "0": [["As", 1.51, 1.47, 1.47], ["As", -1.49, 1.47, -1.49], ["As", -1.47, -1.51, 1.46], ["As", 1.47, -1.5, -1.48], ["Al", 0.01, 2.84, 2.83], ["Al", 0.0, 2.84, -2.86], ["Ga", -2.87, -0.02, 2.84], ["Al", 0.02, -2.88, 2.84], ["Ga", 2.88, -0.04, 2.84], ["Ga", -2.88, 2.85, -0.02], ["Al", -0.01, -2.87, -2.86], ["Ga", -2.87, -0.04, -2.87], ["Ga", 2.87, -0.02, -2.87], ["Ga", 2.9, 2.85, -0.02], ["Ga", -2.86, -2.91, 0.0], ["Ga", 2.87, -2.9, -0.03]]}}}, "notes": {"on all the methods": ["Charges from +1 to −3 were calculated, in a supercell of 48 atoms whose images lie 9.8 Å apart. There, at one mean-value k-point, away from Γ, VASP relaxed 31 defect structures with PBEsol, and then, with r²SCAN, the best at each charge that the defect held. A relaxation stops, often at its first step in the second functional, once it is predicted to gain under 4 meV more in the first or 8 meV in the second (16 after its first step), and that gain is counted. One that runs out of steps may have up to 50 meV left. The size correction (after Kumagai and Oba) uses a static permittivity of 12.6. Of the structures in PBEsol, 12 began from random distortions, at charges of +1, 0 and −1. Where PBEsol left other forms near the best there, the lowest few were relaxed in r²SCAN too. That stage found no clearly lower state that is counted.", "Only the nearest neighbours are listed, so longer bonds may be left out.", "Every value leaves out spin–orbit coupling, which in r²SCAN narrows the host's gap by 0.10 eV (8%). It is strong in the 5d shell of Hf, so any level or spin that involves that shell is less sure.", "The host was relaxed with its symmetry kept. On a coarser k-mesh that both codes took, VASP's gap with the supercell's PAW files differs from our DFT code's in HSE06 by −0.017 eV (−1.0%), and in DD-RSH-CAM by −0.084 eV (−4.5%). The conduction-band bottom is set by our DFT code's gap, so depths below it from VASP's cells would change by as much against VASP's own.", "DD-RSH-CAM's share of exact exchange comes from the electronic permittivity in r²SCAN, and wasn't made self-consistent. Fitted to the screening in the random-phase approximation on r²SCAN's bands, its inverse range is 1.20 Å⁻¹.", "The search can still miss a lower structure. In 91 settled defects of a random sample, twelve further random starting structures at each charge that they held lowered the least energy at some Fermi level by over 0.1 eV in 11, in r²SCAN's first supercell. The median of those falls was 0.4 eV (17% of the gap), and the largest 1.9 eV. Counting unstable charges too, 27 of 424 states fell by over 0.1 eV. This record's values include no such further random structures.", "To scale any error here, 0.1 eV is 6% of this crystal's gap in HSE06. The tests and other runs of ours that the methods' notes cite mostly used earlier builds of the programs."], "on r²SCAN": ["Aligned by the mean electrostatic potential, HSE06's valence-band top lies 0.18 eV below r²SCAN's, and its conduction-band bottom 0.21 eV above r²SCAN's, whose gap is 1.28 eV with the supercell's settings. Unless it is said below, a deep level stays put while those edges move, so its depth changes by that edge's shift.", "With r²SCAN, VASP also relaxed the states that are stable or nearly so in a larger supercell, of 96 atoms whose images lie 13.9 Å apart, and corrected them likewise. That changed their energies by −0.10 eV at +1, −0.12 eV at 0, −0.10 eV at 0 with the electron trapped and −0.13 eV at −1. In that cell they and the perfect crystal were last relaxed with four k-points in place of one, which by itself changed their energies by up to 0.10 eV, except that a state with a trapped or a widely spread carrier kept one, and takes that change from a state without it. The results include those changes, while the structures and the relaxation that follows a capture are the first cell's. Any other charge takes the change of the nearest one that was repeated without a trapped carrier. Counting from the valence-band top, the first cell alone gave (+1/0) at 1.35 eV. A still larger cell might move the formation energy by up to as much again, either way.", "No negative state was found to be stable in the gap (though the crossing (0/−1) lies only 0.26 eV inside the conduction band).", "At a charge of +1, it has 4 As at 2.56 Å, where Ga had 4 As at 2.46 Å. At a charge of 0, with one unpaired electron and 67% of the atoms' spin on one Hf, it has 4 As at 2.57 Å, where Ga had 4 As at 2.46 Å.", "These energies put the crystal 3 meV per atom above its competing phases of other formulas, which is within the functional's error, so it is taken as level with them, which narrows the chemical potentials' range or fixes them.", "At a charge of 0 the defect can capture a hole from the valence-band top, which frees 1.33 eV. The atoms then move, by 0.9 amu^½ Å in mass-weighted distance, and give 0.06 eV to phonons, so the emission peaks at 1.27 eV. Of that relaxation, 0.03 eV is the correction for the cell's size, mostly for the ions' polarisation beyond it. The motion and its forces are only those within the cell. They relax too little within the cell for the phonons' energy to be told from noise, but by a classical estimate the band is 0.13 eV wide at half its height at 300 K. As it came, that energy is 27 meV, for a Huang–Rhys factor of 2.3, which is only for information. The two states' parabolas cross 6.5 eV up, which is the classical barrier to capture without light. Any error in HSE06's gap passes into these energies. This isn't the light of a transition within Hf's own d or f shells, which wasn't calculated. With so little relaxation the barrier can't be told from noise either. In our tests of an earlier version of this method in GaN, emission peaks were 0.15 to 0.9 eV too low, or 4 to 26% of its gap.", "Where Hf has a partly filled d or f shell, its levels are less sure, since r²SCAN misplaces such a shell.", "With the Fermi level at the valence-band top, the formation energy is 6.96 eV at a charge of −2 and 9.93 eV at −3. By these runs those charges are never stable, and in a larger cell the defect may not keep them.", "The chemical potentials rest on energies at 0 K in r²SCAN, by our DFT code, of the elements, the host and any competing phases, each relaxed within its symmetry and searched for lower magnetic states in small cells. Those phases were picked from lists of known and predicted crystals by earlier calculations and learned potentials' estimates, so one may have been missed. Unmeasured cells that seem to be only the host with a little of the guest weren't counted.", "The formation energy depends only on the difference between the two chemical potentials, and other pairs may give the same."], "on HSE06": ["Our DFT code then relaxed the perfect cell and six of the defect's structures in HSE06, on the same lattice. The perfect cell's atoms hardly moved. The valence-band top and the gap of 1.67 eV are HSE06's by our DFT code for the crystal's own cell, whose atoms were relaxed likewise, but on a k-mesh and with its symmetry kept. That hardly changed the gap.", "At each structure's end our DFT code searched for a lower electronic state, with the net spin free. The atoms were held in that search, so it can miss a state that is lower only once they have moved. At a charge of −3 it found a state 0.07 eV lower, with a net moment of 2.0 μB, which isn't counted, since a carrier is in a band or a wide orbital there, which gains too much by exchange with itself in so small a cell.", "With r²SCAN, VASP also relaxed the states that are stable or nearly so in a larger supercell, of 96 atoms whose images lie 13.9 Å apart, and corrected them likewise. That changed their energies by −0.10 eV at +1, −0.12 eV at 0 and −0.13 eV at −1. In that cell they and the perfect crystal were last relaxed with four k-points in place of one, which by itself changed their energies by up to 0.10 eV, except that a state with a trapped or a widely spread carrier kept one, and takes that change from a state without it. HSE06 wasn't run in that cell, and its energies at those charges are given the same changes. Any other charge takes the change of the nearest one that was repeated without a trapped carrier. Where its own electron is spread and not trapped, that state takes the change of the one without it.", "As the Fermi level rises through the gap, the defect's charge goes from +1 to 0. (+1/0) lies 1.35 eV above the valence-band top and 0.32 eV below the conduction-band bottom. No negative state was found to be stable in the gap (though the crossing (0/−1) lies only 0.35 eV inside the conduction band).", "Counting from the valence-band top, the study from r²SCAN's energies, in the same gap, has (+1/0) at 1.33 eV.", "At a charge of +1, it has 4 As at 2.59 Å, where Ga had 4 As at 2.46 Å. At a charge of 0, with one unpaired electron and 60% of the atoms' spin on one Hf, it has 4 As at 2.60 Å, where Ga had 4 As at 2.46 Å.", "In HSE06 some of the charge is in a band at a charge of −2, so that state is left out.", "The defect's own relaxation in HSE06 gained 0.01 eV at +1, 0.01 eV at 0, 0.00 eV at −1 and 0.01 eV at −3.", "At a charge of 0 the defect can capture a hole from the valence-band top, which frees 1.35 eV. The atoms then move, by 1.1 amu^½ Å in mass-weighted distance, and give 0.09 eV to phonons, so the emission peaks at 1.26 eV. Of that relaxation, 0.04 eV is the correction for the cell's size, mostly for the ions' polarisation beyond it. The motion and its forces are only those within the cell. They relax too little within the cell for the phonons' energy to be told from noise, but by a classical estimate the band is 0.16 eV wide at half its height at 300 K. As it came, that energy is 30 meV, for a Huang–Rhys factor of 3.0, which is only for information. The two states' parabolas cross 4.5 eV up, which is the classical barrier to capture without light. Any error in HSE06's gap passes into these energies. This isn't the light of a transition within Hf's own d or f shells, which wasn't calculated. With so little relaxation the barrier can't be told from noise either. This hybrid's light, as it's calculated here, wasn't checked against measurement.", "Where Hf has a partly filled d or f shell, its levels are less sure, since its starting structures and spins come from semilocal functionals, and a hybrid too can misplace such a shell."], "on DD-RSH-CAM": ["Our DFT code then relaxed the perfect cell and six of the defect's structures in DD-RSH-CAM, on the same lattice. The perfect cell's atoms moved by up to 0.01 Å, which gained 0.01 eV, and the defect's structures were given the same moves beforehand. The valence-band top and the gap of 1.89 eV are DD-RSH-CAM's by our DFT code for the crystal's own cell, whose atoms were relaxed likewise, but on a k-mesh and with its symmetry kept. That widened the gap by 0.01 eV. DD-RSH-CAM's share of exact exchange falls from 100% at short range to 9% at long range, which is the inverse of the crystal's electronic permittivity, and is half way between at 0.4 Å.", "At each structure's end our DFT code searched for a lower electronic state, with the net spin free. The atoms were held in that search, so it can miss a state that is lower only once they have moved. At a charge of −3 it found a state 0.08 eV lower, with a net moment of 2.0 μB, which isn't counted, since a carrier is in a band or a wide orbital there, which gains too much by exchange with itself in so small a cell.", "With r²SCAN, VASP also relaxed the states that are stable or nearly so in a larger supercell, of 96 atoms whose images lie 13.9 Å apart, and corrected them likewise. That changed their energies by −0.10 eV at +1, −0.12 eV at 0 and −0.13 eV at −1. In that cell they and the perfect crystal were last relaxed with four k-points in place of one, which by itself changed their energies by up to 0.10 eV, except that a state with a trapped or a widely spread carrier kept one, and takes that change from a state without it. DD-RSH-CAM wasn't run in that cell, and its energies at those charges are given the same changes. Any other charge takes the change of the nearest one that was repeated without a trapped carrier. Where its own electron is spread and not trapped, that state takes the change of the one without it.", "As the Fermi level rises through the gap, the defect's charge goes from +1 to 0. (+1/0) lies 1.40 eV above the valence-band top and 0.49 eV below the conduction-band bottom. No negative state was found to be stable in the gap (though the crossing (0/−1) lies only 0.13 eV inside the conduction band).", "Counting from the valence-band top, the study from r²SCAN's energies, in HSE06's gap of 1.7 eV, has (+1/0) at 1.33 eV. That puts (+1/0) 0.34 eV below HSE06's conduction-band bottom.", "At a charge of +1, it has 4 As at 2.59 Å, where Ga had 4 As at 2.46 Å. At a charge of 0, with one unpaired electron and 58% of the atoms' spin on one Hf, it has 4 As at 2.60 Å, where Ga had 4 As at 2.46 Å.", "The defect's own relaxation in DD-RSH-CAM gained 0.01 eV at +1, 0.01 eV at 0, 0.00 eV at −1, 0.01 eV at −2 and 0.01 eV at −3.", "At a charge of 0 the defect can capture a hole from the valence-band top, which frees 1.40 eV. The atoms then move, by 1.2 amu^½ Å in mass-weighted distance, and give 0.08 eV to phonons, so the emission peaks at 1.31 eV. Of that relaxation, 0.03 eV is the correction for the cell's size, mostly for the ions' polarisation beyond it. The motion and its forces are only those within the cell. They relax too little within the cell for the phonons' energy to be told from noise, but by a classical estimate the band is 0.16 eV wide at half its height at 300 K. As it came, that energy is 30 meV, for a Huang–Rhys factor of 2.8, which is only for information. The two states' parabolas cross 5.2 eV up, which is the classical barrier to capture without light. Any error in DD-RSH-CAM's gap passes into these energies. This isn't the light of a transition within Hf's own d or f shells, which wasn't calculated. With so little relaxation the barrier can't be told from noise either. This hybrid's light, as it's calculated here, wasn't checked against measurement.", "Where Hf has a partly filled d or f shell, its levels are less sure, since its starting structures and spins come from semilocal functionals, and a hybrid too can misplace such a shell."]}, "run_times": ["HSE06 single point, with a search for lower states, in our DFT code, 2 runs (48 atoms): 61 to 113 s each on 8 vCPUs (AMD EPYC).", "HSE06 relaxation, with a search for lower states, in our DFT code, 7 runs (48 atoms): 70 to 860 s each on 8 vCPUs (AMD EPYC, Intel Xeon).", "HSE06 band edges of the host in our DFT code (8 atoms): 5 s on 16 vCPUs (AMD EPYC).", "HSE06 relaxation of the host's own cell in our DFT code (8 atoms): 14 s on 8 vCPUs (AMD EPYC).", "HSE06 band edges of the host in our DFT code (8 atoms): 12 s on 8 vCPUs (AMD EPYC).", "DD-RSH-CAM single point, with a search for lower states, in our DFT code, 2 runs (48 atoms): 141 to 196 s each on 8 vCPUs (AMD EPYC, Intel Xeon).", "DD-RSH-CAM relaxation, with a search for lower states, in our DFT code, 7 runs (48 atoms): 105 to 667 s each on 8 vCPUs (AMD EPYC).", "DD-RSH-CAM band edges of the host in our DFT code (8 atoms): 8 s on 16 vCPUs (AMD EPYC).", "DD-RSH-CAM relaxation of the host's own cell in our DFT code (8 atoms): 29 s on 8 vCPUs (Intel Xeon).", "DD-RSH-CAM band edges of the host in our DFT code (8 atoms): 76 s on 8 vCPUs (Intel Xeon).", "HSE06 single point of a reference in our DFT code, 2 runs (2 to 4 atoms): 21 to 23 s each on 8 vCPUs (AMD EPYC).", "r²SCAN single point, with a search for lower states, in our DFT code, 3 runs (48 atoms): 27 to 69 s each on 8 vCPUs (AMD EPYC).", "r²SCAN single point of a reference in our DFT code, 2 runs (2 to 4 atoms): 4 to 5 s each on 8 vCPUs (AMD EPYC).", "G₀W₀ of the host in our DFT code (8 atoms): 9 s on 16 vCPUs (AMD EPYC).", "G₀W₀ of a doped supercell in our DFT code (48 atoms): 55 s on 16 vCPUs (AMD EPYC)."]}